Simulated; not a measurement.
{"formula": "Ti6Ni5Cu", "space_group": "P-1", "property": "plasma frequency and Fermi velocity", "method": {"name": "r²SCAN", "program": "The DFT code and BoltzTraP2 26.3.1", "known_error": "In our tests on 28 metals, its plasma frequencies missed the measured ones by 13% in the median and were mostly too high, most of all in the magnets Fe and FeSn, at 1.7 and 2.6 times the measured."}, "notes": ["BoltzTraP2 interpolated the bands from 7438 irreducible k-points. The sums over the Fermi surface are at 300 K, without spin–orbit coupling. The plasma frequency is Drude's, unscreened. All electrons are taken to have one mean free path λ, which isn't calculated. Correlations that make electrons heavier are left out.", "These are the figures of the magnetic order that is given, and can change much with that order.", "The remaining notes are on the crystal's structure and ground state.", "r²SCAN can give a metal moments that are too large, or that the real one lacks, and can choose the wrong order."], "caution": "The crystal's structure or ground state is in some doubt; see the notes after the results.", "values": {"plasma_frequency_eV": 2.31, "rms_fermi_velocity_1e5_m_per_s": 1.92, "resistivity_times_mean_free_path_1e-16_ohm_m2": 19.4, "lowest_plasma_frequency_eV": 1.54, "highest_plasma_frequency_eV": 2.8, "resistivity_times_mean_free_path_along_best_axis_1e-16_ohm_m2": 13.9, "resistivity_times_mean_free_path_along_worst_axis_1e-16_ohm_m2": 37.7}, "structure": {"cell": {"a": 4.258, "b": 6.271, "c": 7.145, "alpha": 115.98, "beta": 106.54, "gamma": 90.44}, "sites": [["Ti", "2i", 0.1351, 0.4072, 0.3299], ["Ti", "2i", 0.178, 0.9299, 0.3646], ["Ti", "2i", 0.4722, 0.2249, 0.9581], ["Ni", "1a", 0, 0, 0], ["Ni", "2i", 0.393, 0.7998, 0.6815], ["Ni", "2i", 0.395, 0.3864, 0.6865], ["Cu", "1c", 0, 0.5, 0]], "relaxed_in": "r²SCAN", "starting_structure": "a calculated one from the Alexandria database"}, "ground_state": {"method": "r²SCAN", "program": "dft", "energy_above_hull_meV_per_atom": 35, "magnetic_order": "antiferromagnetic", "kind_of_order_is_decided_in_this_method": false}, "notes_on_the_results": {"notes": ["The plasma frequency is 2.80 eV at 20° from [1−1−1], 2.41 at 29° from [111] and 1.54 along b, with a root mean square of 2.31. On their own k-mesh, these sums have 0.76 states per eV and atom at the Fermi level.", "The resistivity times λ is 13.9 × 10⁻¹⁶ Ω m² at 23° from [1−1−1], 17.8 at 26° from [111] and 37.7 at 2° from b, with a harmonic mean of 19.4.", "The remaining notes are on the crystal's structure and ground state.", "The magnetic order is undecided, since the lowest states are too close to rank with confidence."]}, "run_times": {"this_property": ["r²SCAN single point with band energies, 57 runs (24 atoms, 280 k-points, spin-polarised): from 1.9 min (bands at 181 k-points) to 8.8 min (bands at 236 k-points) on 16 vCPUs, summing to 5.0 h.", "BoltzTraP2, band interpolation and Boltzmann transport, 4 runs (24 atoms, 30 bands): from 6 s (127 irreducible k-points) to 40 s (2,594 irreducible k-points) on 4 vCPUs (AMD EPYC), summing to 61 s.", "BoltzTraP2, band interpolation and Boltzmann transport (24 atoms, 30 bands, 7,438 irreducible k-points): 2.3 min on 32 vCPUs (Intel Xeon).", "Together these used 81 vCPU-hours."]}}